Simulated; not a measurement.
{"material": "amorphous SiO₂/largely crystalline HfO₂ with an oxide layer of 75% Lu and 25% Gd", "family": "dipole layers between amorphous silica and largely crystalline hafnia", "design": {"dopant": "Lu", "codopant": "Gd", "share": 25}, "added_cations_1e14_per_cm2": {"Gd": 1.81, "Lu": 5.44}, "method": "Learned potentials made this structure. NEP89 quenched the two films, and PET-MAD relaxed them, and then, with every mass set to 25 u, melted the middle of the stack at 5000 K, held it at 3200 K for 4.5 ps, cooled it to 1400 K in 9 ps and then to 100 K, and relaxed it. r²SCAN in VASP at 420 eV (PAW, Γ point, dipole correction) then relaxed it for up to 12 steps, towards 0.12 eV/Å. Atoms tagged 0 stayed where the potentials put them, and those tagged 2 moved as one body. A threshold shift is the vacuum step of a blank, which is the same stack with a layer of HfO₂, less this stack's. The learned potential is poor for open 4f shells, so it melted Y in place of Gd, and only the DFT relaxation tells the two apart. There Gd is trivalent, with its 4f electrons held in the core, so their levels are left out of the gap. Our DFT code has no PAW file of Eu, Gd or Yb with 4f in the core, so VASP calculated these cells. The undoped ones are our DFT code's.", "check_against_measurements": "This method missed its check: for six elements, differences between mean shifts were 0.32 V off, where 0.25 was allowed and predicting no change gives 0.44. That supports a large change's direction, and not its size. The other quantities are unchecked. Measured with Gd alone, in other stacks: about −0.35 V from a cap of unknown dose, though +0.11 V without the gate's silicon overlayer (Caraveo-Frescas et al., Applied Physics Letters, 2012). No measured shift was compared for Lu.", "limits": "There is no silicon channel, gate metal or fixed charge, and the layer was put at the interface by hand. The potentials have no explicit long-range electrostatics. PET-MAD's energies favour large dipoles more than r²SCAN's do, so it probably exaggerates differences between layers. The slab's free faces can set its gap. The melt's height is fixed by an assumed volume for each oxide, which the added thickness mostly repeats.", "note": "This is one small glass. Its step scatters from glass to glass by 0.6 to 1.2 V, depending on the layer, so only the mean of many is a prediction. A state's shares are of its weight inside VASP's PAW spheres, and another division would give other shares.", "zero_of_the_shifts": "The blank only adds HfO₂ to HfO₂, which should shift nothing, yet its vacuum step lies 0.26 ± 0.05 V from that of the stack with no layer, for an unknown cause. So the zero of these shifts is unsure by about that much, and those from the blank were mostly more negative than the measured ones.", "threshold_shift_of_all_cells_V": {"mean": -0.373, "standard_error": 0.072, "cells": 128, "mean_from_the_stack_with_no_layer": -0.108}, "r2SCAN": {"vacuum_step_hafnia_less_silica_eV": -1.596, "slab_gap_eV": 4.101, "highest_filled_state_shares": {"O": 0.93, "Si": 0.01, "Hf": 0.01, "Lu": 0.03, "Gd": 0.02}, "lowest_empty_state_shares": {"O": 0.15, "Si": 0.0, "Hf": 0.84, "Lu": 0.0, "Gd": 0.0}, "threshold_shift_V": -0.258, "largest_force_left_eV_per_angstrom": 0.324, "dopants": {"Gd": {"effective_coordination_number": 5.59, "oxygen_bond_angstrom": 2.323, "share_of_its_oxygens_on_Si": 0.38, "share_of_its_oxygens_on_Hf": 0.69}, "Lu": {"effective_coordination_number": 5.49, "oxygen_bond_angstrom": 2.201, "share_of_its_oxygens_on_Si": 0.47, "share_of_its_oxygens_on_Hf": 0.6}}, "Si_O_Si_bridges": 40, "oxygens_on_one_Si": 16, "O_O_bonds": 0}, "structure_from_the_learned_potentials": {"cell_angstrom": [10.5, 10.5, 29.0], "elements": "O O O O O O O O O O Si O O Si O Si O Si Si Si O O Si O Si Si O O O O O O O O O Si Si Si Si O O O O Si Si Si Si O O O O O O Si O Si Si Si O Si Si O O O Si O O O O O O O Hf O O Hf O O O Hf Hf O Hf O Hf Hf Hf Hf O Hf O O Hf O O O Hf Hf Hf O O O O O O O O O O O O Hf Hf O Hf Hf O O O Hf O O Hf O O O O O Hf O O O O O O Hf O O Hf O O O O Hf Lu Lu Lu O O Lu O Lu Gd O O Lu O O O O O O Gd O", "tags": "00000010100110011001011100111000000101111111001101010010101110101011111111121122221111221121212211222221111222121122121111112121212212212211222211111111111111111111", "positions_angstrom": [[5.554, 1.892, 6.216], [6.562, 4.452, 5.708], [10.26, 9.547, 7.653], [0.335, 1.472, 8.772], [4.855, 10.169, 7.58], [3.696, 0.195, 5.24], [7.771, 1.081, 14.489], [0.95, 10.071, 5.326], [8.104, 7.028, 15.453], [6.982, 8.707, 7.681], [5.445, 3.518, 6.51], [1.498, 5.738, 17.997], [4.838, 1.004, 11.201], [2.313, 3.588, 6.144], [0.058, 5.784, 7.919], [3.524, 6.974, 9.359], [3.038, 5.583, 12.5], [0.138, 5.9, 6.304], [1.889, 1.726, 8.376], [1.476, 1.298, 13.479], [4.656, 7.613, 8.485], [2.299, 6.58, 8.394], [1.33, 3.742, 15.324], [7.638, 3.553, 9.815], [2.177, 0.62, 5.7], [10.296, 10.442, 8.982], [3.487, 3.362, 11.455], [2.422, 1.13, 12.195], [0.024, 0.66, 13.096], [8.821, 9.131, 5.623], [3.919, 3.954, 6.052], [5.776, 3.847, 8.1], [0.394, 7.495, 5.954], [2.238, 0.575, 7.308], [6.264, 9.827, 5.44], [5.352, 9.959, 11.494], [7.304, 8.705, 6.068], [3.425, 1.74, 11.11], [0.978, 6.062, 9.197], [1.871, 0.254, 14.678], [9.013, 10.492, 9.945], [6.636, 5.962, 9.978], [2.886, 7.957, 10.482], [2.9, 4.864, 11.06], [7.601, 5.665, 6.15], [6.919, 4.729, 8.904], [6.97, 2.325, 13.866], [6.718, 9.996, 12.364], [7.612, 5.646, 7.772], [3.98, 5.593, 10.083], [9.173, 5.46, 5.703], [4.902, 8.504, 15.116], [2.057, 3.175, 7.691], [10.387, 9.056, 6.11], [0.978, 9.752, 9.961], [5.102, 0.3, 6.096], [4.072, 5.315, 16.068], [5.566, 8.991, 8.446], [0.396, 7.214, 10.187], [1.341, 8.426, 10.794], [7.559, 3.691, 11.433], [7.103, 7.134, 5.613], [7.264, 3.85, 14.294], [1.957, 2.213, 5.277], [6.877, 5.916, 11.59], [1.336, 4.87, 5.794], [5.725, 9.404, 9.991], [1.37, 2.676, 16.541], [1.477, 4.864, 10.242], [6.482, 7.06, 12.572], [2.875, 1.641, 9.621], [7.74, 2.308, 12.238], [4.834, 2.828, 18.29], [1.492, 7.745, 15.047], [6.351, 4.029, 19.203], [1.363, 7.234, 22.228], [10.205, 9.836, 16.04], [8.018, 5.54, 17.795], [8.362, 5.868, 23.704], [10.113, 4.568, 23.333], [4.865, 1.984, 22.231], [4.865, 5.865, 23.7], [10.343, 6.013, 19.532], [8.32, 1.756, 20.084], [0.28, 9.256, 14.141], [4.876, 8.536, 17.063], [6.611, 9.817, 23.33], [6.615, 4.572, 23.331], [4.923, 4.099, 16.712], [6.618, 0.306, 19.612], [6.611, 8.345, 21.938], [1.304, 8.53, 12.419], [1.362, 1.983, 22.232], [7.053, 9.304, 16.5], [1.361, 8.674, 23.753], [8.36, 0.615, 23.708], [1.534, 7.516, 17.012], [8.147, 3.247, 18.55], [10.11, 9.819, 23.331], [3.114, 3.094, 21.946], [10.113, 3.095, 21.945], [8.36, 8.674, 23.75], [4.866, 3.425, 23.757], [6.27, 7.388, 18.041], [4.861, 1.639, 20.099], [4.782, 6.701, 20.086], [9.838, 4.096, 19.035], [4.859, 0.615, 23.703], [10.113, 8.344, 21.941], [3.112, 8.346, 21.941], [3.233, 1.429, 18.016], [8.362, 7.233, 22.226], [2.902, 5.817, 19.667], [8.332, 9.804, 19.05], [4.862, 7.233, 22.226], [3.114, 4.568, 23.333], [1.4, 1.668, 20.144], [1.363, 5.864, 23.701], [10.116, 1.342, 18.009], [6.62, 6.018, 19.513], [8.398, 6.852, 20.076], [2.858, 9.066, 17.232], [10.089, 0.274, 19.639], [1.426, 7.243, 20.118], [8.363, 3.426, 23.757], [8.382, 2.939, 16.674], [10.11, 5.816, 21.745], [1.354, 4.7, 20.277], [8.363, 1.982, 22.233], [6.607, 1.544, 18.038], [1.362, 3.422, 23.76], [3.105, 0.567, 21.746], [4.327, 9.104, 12.361], [3.113, 5.818, 21.747], [10.108, 0.566, 21.748], [3.124, 0.247, 19.609], [4.862, 8.673, 23.754], [6.61, 0.567, 21.747], [8.166, 7.688, 17.278], [1.315, 9.922, 19.043], [1.36, 0.614, 23.705], [6.614, 5.817, 21.743], [6.615, 3.096, 21.944], [3.111, 9.82, 23.331], [6.936, 8.515, 14.111], [8.508, 4.848, 15.64], [8.657, 0.215, 11.997], [3.737, 6.622, 17.042], [0.051, 4.679, 15.304], [4.589, 4.119, 13.433], [8.981, 9.023, 13.423], [1.45, 0.485, 16.826], [3.415, 7.631, 13.536], [2.731, 4.619, 15.394], [4.934, 9.762, 18.978], [1.316, 3.25, 18.709], [5.377, 2.211, 13.76], [6.07, 4.401, 11.861], [4.76, 5.849, 14.702], [10.151, 7.506, 17.85], [3.455, 4.008, 18.998], [1.528, 2.854, 13.933], [8.373, 0.659, 16.51], [8.33, 5.099, 11.798]]}, "structure_after_r2SCAN": {"cell_angstrom": [10.5, 10.5, 29.0], "elements": "O O O O O O O O O O Si O O Si O Si O Si Si Si O O Si O Si Si O O O O O O O O O Si Si Si Si O O O O Si Si Si Si O O O O O O Si O Si Si Si O Si Si O O O Si O O O O O O O Hf O O Hf O O O Hf Hf O Hf O Hf Hf Hf Hf O Hf O O Hf O O O Hf Hf Hf O O O O O O O O O O O O Hf Hf O Hf Hf O O O Hf O O Hf O O O O O Hf O O O O O O Hf O O Hf O O O O Hf Lu Lu Lu O O Lu O Lu Gd O O Lu O O O O O O Gd O", "tags": "00000010100110011001011100111000000101111111001101010010101110101011111111121122221111221121212211222221111222121122121111112121212212212211222211111111111111111111", "positions_angstrom": [[5.554, 1.892, 6.216], [6.562, 4.452, 5.708], [10.26, 9.547, 7.653], [0.335, 1.472, 8.772], [4.855, 10.169, 7.58], [3.696, 0.195, 5.24], [7.734, 1.03, 14.368], [0.95, 10.071, 5.326], [8.121, 6.949, 15.304], [6.982, 8.707, 7.681], [5.445, 3.518, 6.51], [1.48, 5.703, 17.748], [4.919, 1.002, 11.122], [2.313, 3.588, 6.144], [0.058, 5.784, 7.919], [3.537, 6.921, 9.322], [3.136, 5.523, 12.437], [0.138, 5.9, 6.304], [1.889, 1.726, 8.376], [1.507, 1.243, 13.32], [4.656, 7.613, 8.485], [2.305, 6.548, 8.36], [1.323, 3.72, 15.108], [7.688, 3.568, 9.787], [2.177, 0.62, 5.7], [10.296, 10.442, 8.982], [3.534, 3.311, 11.415], [2.436, 1.045, 12.04], [0.029, 0.626, 13.014], [8.821, 9.131, 5.623], [3.919, 3.954, 6.052], [5.776, 3.847, 8.1], [0.394, 7.495, 5.954], [2.238, 0.575, 7.308], [6.264, 9.827, 5.44], [5.38, 9.952, 11.459], [7.304, 8.705, 6.068], [3.492, 1.706, 11.039], [0.994, 6.03, 9.182], [1.924, 0.2, 14.515], [9.023, 10.496, 9.958], [6.64, 5.971, 9.968], [2.894, 7.878, 10.469], [2.949, 4.804, 11.007], [7.601, 5.665, 6.15], [6.919, 4.729, 8.904], [6.884, 2.239, 13.758], [6.734, 9.939, 12.347], [7.612, 5.646, 7.772], [4.006, 5.522, 9.998], [9.173, 5.46, 5.703], [4.944, 8.486, 15.007], [2.057, 3.175, 7.691], [10.387, 9.056, 6.11], [0.996, 9.731, 9.929], [5.102, 0.3, 6.096], [4.011, 5.295, 15.939], [5.566, 8.991, 8.446], [0.403, 7.19, 10.157], [1.358, 8.396, 10.744], [7.558, 3.675, 11.401], [7.103, 7.134, 5.613], [7.087, 3.786, 14.202], [1.957, 2.213, 5.277], [6.846, 5.898, 11.575], [1.336, 4.87, 5.794], [5.772, 9.374, 9.983], [1.422, 2.652, 16.32], [1.503, 4.835, 10.228], [6.411, 7.031, 12.555], [2.937, 1.625, 9.556], [7.708, 2.273, 12.176], [4.842, 2.749, 18.047], [1.512, 7.715, 14.999], [6.313, 3.962, 18.951], [1.428, 7.146, 21.941], [10.352, 9.738, 15.967], [8.003, 5.399, 17.585], [8.427, 5.78, 23.417], [10.178, 4.481, 23.046], [4.93, 1.896, 21.944], [4.93, 5.777, 23.413], [10.389, 5.917, 19.288], [8.362, 1.718, 19.815], [0.328, 9.192, 14.05], [4.904, 8.463, 16.928], [6.676, 9.729, 23.043], [6.68, 4.484, 23.044], [4.841, 4.003, 16.472], [6.694, 0.29, 19.351], [6.676, 8.257, 21.651], [1.312, 8.49, 12.368], [1.427, 1.895, 21.946], [7.144, 9.233, 16.314], [1.426, 8.586, 23.466], [8.426, 0.528, 23.421], [1.521, 7.574, 16.953], [8.149, 3.248, 18.294], [10.176, 9.731, 23.044], [3.179, 3.006, 21.66], [10.178, 3.007, 21.658], [8.425, 8.586, 23.463], [4.931, 3.337, 23.471], [6.314, 7.303, 17.833], [4.914, 1.56, 19.838], [4.82, 6.627, 19.834], [9.858, 4.031, 18.805], [4.924, 0.527, 23.416], [10.178, 8.256, 21.654], [3.178, 8.258, 21.654], [3.279, 1.337, 17.779], [8.427, 7.145, 21.939], [2.951, 5.723, 19.383], [8.403, 9.796, 18.765], [4.927, 7.145, 21.94], [3.179, 4.481, 23.046], [1.469, 1.573, 19.884], [1.428, 5.776, 23.414], [10.283, 1.321, 17.791], [6.644, 5.925, 19.278], [8.433, 6.768, 19.804], [2.95, 9.078, 17.099], [10.18, 0.221, 19.379], [1.5, 7.164, 19.842], [8.429, 3.338, 23.471], [8.446, 2.891, 16.449], [10.175, 5.728, 21.459], [1.399, 4.626, 20.005], [8.428, 1.894, 21.946], [6.64, 1.523, 17.785], [1.427, 3.334, 23.474], [3.17, 0.479, 21.46], [4.288, 9.153, 12.281], [3.178, 5.73, 21.46], [10.173, 0.478, 21.461], [3.189, 0.13, 19.34], [4.927, 8.585, 23.467], [6.675, 0.479, 21.46], [8.186, 7.638, 17.111], [1.358, 9.806, 18.832], [1.425, 0.526, 23.418], [6.679, 5.729, 21.456], [6.68, 3.008, 21.657], [3.176, 9.732, 23.044], [6.973, 8.477, 14.054], [8.472, 4.787, 15.418], [8.654, 0.177, 11.992], [3.75, 6.569, 16.989], [-0.023, 4.554, 15.016], [4.638, 4.088, 13.402], [9.003, 9.003, 13.4], [1.562, 0.478, 16.605], [3.456, 7.598, 13.431], [2.653, 4.682, 15.237], [5.029, 9.702, 18.76], [1.307, 3.163, 18.475], [5.292, 2.112, 13.648], [6.051, 4.369, 11.788], [4.752, 5.852, 14.621], [10.131, 7.434, 17.696], [3.443, 3.906, 18.736], [1.588, 2.809, 13.745], [8.496, 0.591, 16.351], [8.301, 5.084, 11.832]]}, "run_times": ["melt and quench of 2 cells with the learned potential PET-MAD, 64 runs (164 atoms): 4,223 to 5,994 s each on 4 vCPUs (AMD EPYC).", "r²SCAN relaxation in VASP, 128 runs (164 atoms): 2,207 to 19,687 s each on 16 vCPUs (AMD EPYC, Intel Xeon).", "HSE06 single point in VASP, 4 runs (164 atoms): 1,446 to 2,193 s each on 16 vCPUs (AMD EPYC)."]}